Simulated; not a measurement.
{"formula": "Hf2N2Se", "space_group": "P6_3/mmc", "property": "point defect", "of": {"defect": "C on N's site"}, "method": {"name": "r²SCAN supercell at one k-point, searched from several starting structures in PBEsol, relaxed in VASP, given its energies by single points in our DFT code, corrected for its size, and set against HSE06's band edges", "program": "VASP 6.6.1 for the supercells' structures, with our DFT code for their energies, our DFT code for the band edges and the permittivity, and pydefect 0.10.1 for the correction", "known_error": "Twenty-four acceptors' levels were 0.26 eV from measured ones on average, and mostly too deep; formation energies were 0.5 eV off for Schottky and Frenkel pairs, nearly all in halides, and a like calculation of neutral oxygen vacancies was 0.8 eV off. All those tests but the oxygen vacancies' had VASP's energies for the supercells, and not our DFT code's. The cells weren't relaxed again in our DFT code, which would usually change the energies only slightly."}, "notes": ["Charges from +3 to −1 were calculated, in a supercell of 70 atoms whose images lie 9.6 Å apart. There, at one mean-value k-point, away from Γ, VASP relaxed 14 defect structures with PBEsol, and then, with r²SCAN, the best at each charge that the defect held. A relaxation stops, often at its first step in the second functional, once it is predicted to gain under 4 meV more in the first or 8 meV in the second, and that gain is counted. One that runs out of steps may have up to 50 meV left. The size correction (after Kumagai and Oba) uses a static permittivity of 18 to 28 by axis.", "N₂ is taken as no richer than at 1000 K and 1 bar, and all else is at 0 K.", "Only the nearest neighbours are listed, so longer bonds may be left out."], "caution": "Some of these results are doubtful; see the notes after them.", "structure": {"cell": {"a": 3.616, "c": 13.185}, "sites": [["Hf", "4f", "1/3", "2/3", 0.0981], ["N", "4f", "1/3", "2/3", 0.5659], ["Se", "2b", 0, 0, 0.25]], "relaxed_in": "r²SCAN", "starting_structure": "a calculated one from the Open Quantum Materials Database"}, "values": {"host_band_gap_eV": 1.47, "stable_charges": null, "transition_levels": [{"charges": "0/-1", "above_valence_band_eV": null, "below_conduction_band_eV": null}], "formation_energy_with_fermi_level_at_valence_band_top_eV": {"+3": null, "+2": null, "+1": null, "0": 2.05, "-1": 2.33}, "formation_energy_with_fermi_level_in_mid_gap_eV": 1.59, "growth_for_these_energies": {"favours_the_defect": "most", "chemical_potentials_from_elements_at_0_K_eV": {"C": 0.0, "N": -1.91}, "in_equilibrium_with": ["elemental C", "solid HfSe₂ from the Materials Project", "solid Hf₅C₄N from Alexandria"]}, "unpaired_electrons": {"0": 1, "-1": 0}}, "ground_state": {"method": "r²SCAN", "program": "our DFT code", "energy_above_hull_meV_per_atom": 0, "magnetic_order": "none"}, "notes_on_the_results": {"notes": ["Aligned by the mean electrostatic potential, HSE06's valence-band top lies 0.32 eV below r²SCAN's, and its conduction-band bottom 0.20 eV above r²SCAN's, whose gap is 0.95 eV with the supercell's settings. These values leave out spin–orbit coupling, which narrows the ground state's gap by 0.04 eV. Unless it is said below, a deep level stays put while those edges move, so its depth changes by that edge's shift.", "The formation energies and levels are from single points in our DFT code with r²SCAN, at the same k-point, on the structures that VASP relaxed: the perfect cell's and the defect's at charges of +3, +2, +1, 0 and −1. The elements' energies are our DFT code's too, as the chemical potentials are. The structures, the spins, the orbitals that decide which states count and the relaxation that follows a capture are VASP's. So are r²SCAN's own gap and band edges above.", "It isn't known whether the defect can turn positive.", "At a charge of −1, it has 4 Hf at 2.14 Å, where N had 4 Hf at 2.13 to 2.16 Å. At a charge of 0, with one unpaired electron, it has 4 Hf at 2.17 to 2.20 Å, where N had 4 Hf at 2.13 to 2.16 Å.", "At a charge of +1 it or the atoms near it can rearrange, but the best such structure that was found didn't come out stable: it has 1 N at 1.60 Å and 2 Hf at 2.10 to 2.20 Å, where N had 4 Hf at 2.13 to 2.16 Å (of which 2 Hf are now 2.37 Å away), and lies 0.6 Å off the site.", "The following capture's numbers are only for information, and aren't settled, since its level may in truth be shallow. At a charge of 0 the defect can capture an electron from the conduction-band bottom, which frees 1.20 eV. The atoms then move, by 1.3 amu^½ Å in mass-weighted distance, and give 0.29 eV to phonons, so the emission peaks at 0.91 eV. Of that relaxation, 0.11 eV is the correction for the cell's size, mostly for the ions' polarisation beyond it. The motion and its forces are only those within the cell. By the forces that set off that motion, the phonons' mean energy is 46 meV, and so the Huang–Rhys factor is 6.2. That makes the band 0.27 eV wide at half its height in the cold, and 0.32 eV at 300 K. The two states' parabolas cross 0.72 eV up, which is the classical barrier to capture without light. Any error in HSE06's gap passes into these energies.", "With two or more holes, this defect may have a lower structure than the search found, since the atoms around it can then bond or move in more ways than were tried. So the values that this is likeliest to change aren't given, and the others are for the structures that were found.", "The remaining notes are on the crystal's structure and ground state.", "An estimate puts this formula's other structure higher. It rests on a stored DFT result in VASP's r²SCAN+rVV10, shifted by a fit to the scale of our DFT code's r²SCAN. Only the shift depends on a structure that a learned potential relaxed.", "At its size, the gap in r²SCAN is typically 20 to 40% too narrow, by our tests, and can be under half the real one."]}, "run_times": {"this_property": ["Our DFT code, r²SCAN single point (10 atoms, 98 k-points): 5 s on 4 vCPUs (AMD EPYC).", "Our DFT code, HSE06 single point with band energies (10 atoms, 128 k-points, bands at 1 k-point): 47 s on 16 vCPUs (AMD EPYC).", "Our DFT code, r²SCAN single point with band energies (10 atoms, 192 k-points, bands at 4 k-points): 5 s on 4 vCPUs (AMD EPYC).", "Our DFT code, r²SCAN DFPT Γ-point phonons, permittivity and Born charges with their ground state (10 atoms, 128 k-points, further k-points of its own for the field's response): 25 s on 16 vCPUs (AMD EPYC).", "pydefect, finite-size charge corrections, 18 runs: 2 to 3 s each on 4 vCPUs, summing to 48 s.", "Our DFT code, r²SCAN single point, 6 runs (70 atoms, 1 k-point): from 39 s (charged cell) to 72 s (spin-polarised) on 4 vCPUs (Intel Xeon), summing to 5.5 min.", "Its runs, timed or not, include those on the perfect crystal, and any on an element, but not those behind its hull of competing phases."]}}